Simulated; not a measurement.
{"formula": "CaMgCu2", "space_group": "Pnma", "property": "electric field gradients and quadrupole couplings", "method": {"name": "r²SCAN", "program": "dft", "known_error": "In our tests on 74 crystals, 83 quadrupole couplings of various elements lay typically 10% from the measured ones, and within 25% four times in five, though small ones can be far off."}, "notes": ["The gradients are for atoms at rest. Vzz is the tensor's principal value of largest size. A coupling is the size of eQVzz/h, for the isotope's tabulated quadrupole moment Q (Stone, IAEA, INDC(NDS)-0833, 2021). A site's number counts its element's sites in the structure's order."], "caution": "Some of these results are doubtful; see the notes after them.", "values": {"sites": {"Ca": {"Vzz_1e21_V_per_m2": 1.63, "asymmetry": 0.72, "isotope": "43Ca", "quadrupole_coupling_size_MHz": 1.61, "highest_NQR_line_MHz": 0.325}, "Mg": {"Vzz_1e21_V_per_m2": -0.82, "asymmetry": 0.43, "isotope": "25Mg", "quadrupole_coupling_size_MHz": 3.94, "highest_NQR_line_MHz": 1.14}, "Cu1": {"Vzz_1e21_V_per_m2": 0.82, "asymmetry": 0.15, "Vzz_axis": "at 61° to its shortest bond (to Cu)", "isotope": "63Cu", "quadrupole_coupling_size_MHz": 4.38, "highest_NQR_line_MHz": 2.2}, "Cu2": {"Vzz_1e21_V_per_m2": 3.07, "asymmetry": 0.25, "Vzz_axis": "at 67° to its shortest bond (to Cu)", "isotope": "63Cu", "quadrupole_coupling_size_MHz": 16.3, "highest_NQR_line_MHz": 8.24}}}, "structure": {"cell": {"a": 7.161, "b": 4.3, "c": 9.996}, "sites": [["Ca", "4c", 0.1984, 0.25, 0.1765], ["Mg", "4c", 0.4546, 0.25, 0.8969], ["Cu", "4c", 0.0817, 0.25, 0.8804], ["Cu", "4c", 0.2934, 0.25, 0.4648]], "relaxed_in": "r²SCAN", "starting_structure": "a calculated one from the Alexandria database"}, "ground_state": {"method": "r²SCAN", "program": "dft", "energy_above_hull_meV_per_atom": 52, "magnetic_order": "none"}, "notes_on_the_results": {"notes": ["At Cu1, a coarser mesh of k-points changes the gradient by 17%.", "By Löwdin's projections, Cu1's d orbitals hold 9.81 electrons, and dxy + dx²−y² − (dxz + dyz)/2 − dz² is 0.00, with z along the axis of Vzz; Cu2's d orbitals hold 9.81 electrons, and dxy + dx²−y² − (dxz + dyz)/2 − dz² is 0.00, with z along the axis of Vzz. These counts move charge from anions to cations, so they compare only between sites with like neighbours, and to about 0.03 electron. A positive imbalance makes Vzz more positive, but uneven p orbitals, which aren't counted, often outweigh it.", "At Ca and Mg, a coarser mesh of k-points may change the gradient by up to a quarter, or by 0.04 × 10²¹ V/m² where it is small."]}, "run_times": {"this_property": ["r²SCAN single point with electric field gradients, 2 runs (16 atoms): 21 s (288 k-points) and 22 s (630 k-points) on 16 vCPUs.", "r²SCAN single point (16 atoms, 288 k-points): 19 s on 16 vCPUs (AMD EPYC).", "Together these used 17 vCPU-minutes."]}}